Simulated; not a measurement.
{"formula": "Mg3PN", "space_group": "P4/mbm", "property": "Seebeck coefficient against doping and temperature", "of": {"carriers": "holes"}, "method": {"name": "Boltzmann equation at a constant relaxation time, on r²SCAN's bands with spin–orbit coupling", "program": "The DFT code and BoltzTraP2 26.3.1", "known_error": "In our only tests with gaps over 1 eV in r²SCAN, on three oxides and TiCoSb, whose gaps reach 2.2 eV, it fell short of all 14 measured coefficients, typically by a third."}, "notes": ["Each mass is that of one parabolic band with as many holes and the same conductivity or Seebeck coefficient.", "The values without an axis are for grains of all orientations side by side.", "While one sign of carrier conducts, the coefficient depends on how the relaxation time changes with energy, and not on its length. The second set of values has scattering in proportion to the density of states, which in doped crystals missed measurements by more, nearly always falling short, and sometimes had the wrong sign.", "Doping only moves the Fermi level in the static crystal's bands, which is crude at 10²¹ per cm³. Phonon drag and polarons are left out, and whether the crystal can be so doped or so heated isn't calculated.", "The remaining notes are on the crystal's structure and ground state.", "The gap in r²SCAN is typically 20 to 30% too narrow, by our tests."], "caution": "Some of these results are doubtful; see the notes after them.", "values": {"net_doping_per_cm3": [1e+18, 1e+19, 1e+20, 1e+21], "seebeck_coefficient_microvolt_per_K": {"300 K": [484, 291, 122, 39], "600 K": [586, 389, 202, 83], "900 K": [656, 458, 268, 130]}, "seebeck_coefficient_with_scattering_by_density_of_states_microvolt_per_K": {"300 K": [402, 217, 75, 2], "600 K": [511, 316, 136, 14], "900 K": [571, 374, 184, 35]}, "seebeck_coefficient_by_axis_microvolt_per_K": {"a": {"300 K": [483, 290, 121, 34], "600 K": [581, 384, 197, 76], "900 K": [648, 450, 260, 123]}, "c": {"300 K": [487, 294, 129, 53], "600 K": [603, 406, 223, 100], "900 K": [683, 486, 296, 149]}}, "conductivity_over_relaxation_time_1e18_per_ohm_m_s": {"300 K": [0.046, 0.46, 4.3, 29], "600 K": [0.041, 0.41, 3.9, 28], "900 K": [0.035, 0.35, 3.4, 27]}, "conductivity_over_relaxation_time_by_axis_1e18_per_ohm_m_s": {"a": {"300 K": [0.056, 0.55, 5.2, 31], "600 K": [0.049, 0.48, 4.6, 30], "900 K": [0.041, 0.41, 3.9, 29]}, "c": {"300 K": [0.026, 0.26, 2.5, 25], "600 K": [0.025, 0.25, 2.5, 24], "900 K": [0.024, 0.24, 2.4, 23]}}, "undoped_seebeck_coefficient_microvolt_per_K": {"900 K": -454}, "undoped_seebeck_coefficient_with_scattering_by_density_of_states_microvolt_per_K": {"900 K": -761}, "undoped_seebeck_coefficient_by_axis_microvolt_per_K": {"a": {"900 K": -156}, "c": {"900 K": -841}}, "undoped_conductivity_over_relaxation_time_1e18_per_ohm_m_s": {"900 K": 3.5e-05}, "undoped_conductivity_over_relaxation_time_by_axis_1e18_per_ohm_m_s": {"a": {"900 K": 3e-05}, "c": {"900 K": 4.6e-05}}, "undoped_carriers_of_each_sign_per_cm3": {"900 K": 310000000000000.0}, "fermi_level_below_the_valence_band_top_eV": {"300 K": [-0.07, -0.01, 0.08, 0.3], "600 K": [-0.21, -0.09, 0.05, 0.28], "900 K": [-0.38, -0.2, -0.01, 0.25]}, "conductivity_mass_in_electron_masses": {"300 K": [0.61, 0.62, 0.65, 0.97], "600 K": [0.69, 0.69, 0.73, 1.0], "900 K": [0.8, 0.8, 0.83, 1.1]}, "seebeck_mass_in_electron_masses": {"300 K": [0.93, 0.94, 1.0, 1.3], "600 K": [1.0, 1.0, 1.1, 1.4], "900 K": [1.2, 1.2, 1.2, 1.7]}, "highest_power_factor_over_relaxation_time_1e10_W_per_m_K2_s": {"300 K": 6.5, "600 K": 19, "900 K": 45}, "doping_at_that_power_factor_per_cm3": {"300 K": 9e+19, "600 K": 1e+21, "900 K": 1e+21}, "seebeck_coefficient_at_that_power_factor_microvolt_per_K": {"300 K": 132, "600 K": 83, "900 K": 130}, "with_a_coefficient_of_at_least_100_microvolt_per_K": {"highest_power_factor_over_relaxation_time_1e10_W_per_m_K2_s": {"600 K": 18}, "doping_at_that_power_factor_per_cm3": {"600 K": 6e+20}, "seebeck_coefficient_at_that_power_factor_microvolt_per_K": {"600 K": 100}}, "gap_of_these_bands_eV": 1.96}, "structure": {"cell": {"a": 5.858, "c": 4.184}, "sites": [["Mg", "2a", 0, 0, 0], ["Mg", "4h", 0.2059, 0.7059, 0.5], ["P", "2d", 0, 0.5, 0], ["N", "2b", 0, 0, 0.5]], "relaxed_in": "r²SCAN", "starting_structure": "a calculated one from the Open Quantum Materials Database"}, "ground_state": {"method": "r²SCAN", "program": "dft", "energy_above_hull_meV_per_atom": 0, "magnetic_order": "none"}, "notes_on_the_results": {"notes": ["The bands have a gap of 1.96 eV, against a gap of 1.97 eV without spin–orbit coupling.", "Within 0.3 eV of their top, the valence bands have maxima at Γ (one valley), at Γ (one valley, 0.03 eV lower) and at Γ (one valley, 0.26 eV lower).", "The sums count the calculated bands' states within 1.2 eV of the band edges, with BoltzTraP2's limit on the Fermi function's argument (fd._FD_XMAX) set to 60. For the second set, our script finds the mean squared velocity at each energy in bins of 0.005 meV, on up to eight randomly shifted k-meshes.", "BoltzTraP2 interpolated the bands from 149 k-points that symmetry leaves distinct, and misses further points near the edges by about 1 meV. As a check, the sums were repeated with those further points in the interpolation, with other random shifts. That changes the given tables of Seebeck coefficients and conductivities by 1% or less, with a coefficient's size taken as at least 86 μV/K and at most 500.", "The undoped values hang on the gap, and the coefficient above all on the assumption that electrons and holes have the same relaxation time. At 900 K they hold only for a perfect crystal, since a real one's defects can outnumber so few carriers. At 300 and 600 K so few carriers cross the gap that they aren't given.", "The highest power factor is sought among the dopings of 10¹⁷ to 10²¹ per cm³ that give the coefficient the carriers' own sign, and leave the Fermi level within 0.5 eV of the gap. At 600 and 900 K it is still rising at one of those limits. At 600 K its coefficient is under 100 μV/K in size, so the carriers' own conduction of heat would leave a poor thermoelectric."]}, "run_times": {"this_property": ["r²SCAN+SOC single point with band energies, 3 runs (10 atoms, 72 k-points): from 7 s (bands at 42 k-points) to 12 s (bands at 58 k-points) on 16 vCPUs (Intel Xeon), summing to 28 s.", "r²SCAN+SOC single point with band energies (10 atoms, 72 k-points, bands at 11 k-points): 13 s on 4 vCPUs (Intel Xeon).", "BoltzTraP2, band interpolation and Boltzmann transport, 2 runs (10 atoms, 10 bands): 31 s (149 irreducible k-points) and 32 s (169 irreducible k-points) on 4 vCPUs (Intel Xeon).", "BoltzTraP2, band interpolation and search for valleys (10 atoms, 10 bands, 149 irreducible k-points): 8 s on 4 vCPUs (AMD EPYC).", "Together these used 13 vCPU-minutes."]}}